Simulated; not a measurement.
{"material": "amorphous Ti₅₆Al₄₄ oxide", "nominal_atomic_percent": {"Al": 15.83, "O": 64.03, "Ti": 20.14}, "how_its_cells_were_made": "The learned potential PET-MAD-S 1.6 cooled 6 melts of about 101 atoms (starting temperature 3100 to 3600 K) at 67 to 78 K/ps, with its pressure corrected to DFT's, to 45% of their starting temperature, and then to 300 K in a few ps. VASP, in r²SCAN+rVV10 without spin, then relaxed each glass's atoms and volume at 0 K. Springs kept the hot anions from pairing. So fast a quench leaves more disorder than a real glass has, and the composition may really crystallise or unmix.", "cell": "Number 5 of 6. One cell's values scatter about the glass's.", "atoms_in_the_cell": {"Al": 16, "O": 64, "Ti": 20}, "structure": {"method": "A learned potential's quench, last relaxed in r²SCAN+rVV10 by our DFT code.", "cubic_cell_side_angstrom": 10.513, "positions_angstrom": {"Al": [[0.96, 7.51, 4.18], [8.07, 3.47, 0.22], [9.95, 9.91, 0.41], [2.51, 4.11, 0.77], [1.13, 9.82, 6.42], [0.83, 1.86, 9.85], [7.39, 0.64, 1.31], [0.38, 6.63, 6.99], [3.39, 5.42, 8.52], [3.64, 3.62, 6.0], [5.32, 3.13, 1.69], [3.49, 8.73, 4.89], [9.33, 1.18, 5.49], [2.69, 1.39, 4.69], [9.79, 4.6, 4.62], [5.64, 7.36, 6.99]], "O": [[10.39, 7.08, 8.65], [2.24, 0.83, 10.1], [0.23, 5.01, 6.23], [8.9, 9.88, 5.34], [3.67, 4.55, 10.02], [8.89, 4.89, 0.91], [4.72, 1.45, 9.45], [0.81, 8.05, 5.9], [2.72, 7.3, 4.14], [4.2, 9.27, 9.3], [4.61, 6.64, 8.26], [3.15, 10.03, 1.52], [4.73, 9.15, 3.77], [5.87, 0.27, 7.36], [9.32, 1.06, 3.71], [8.69, 9.75, 7.89], [8.55, 2.85, 9.16], [6.25, 3.52, 0.17], [2.12, 6.37, 7.68], [3.64, 2.73, 1.27], [6.66, 8.46, 8.06], [9.64, 2.98, 5.5], [10.19, 6.96, 1.3], [7.19, 0.47, 9.98], [5.82, 6.71, 3.8], [6.63, 8.36, 5.66], [8.04, 1.36, 6.76], [4.13, 8.26, 6.45], [1.19, 5.35, 0.25], [0.15, 6.03, 3.73], [6.11, 2.98, 7.77], [2.47, 10.18, 5.25], [5.24, 4.5, 2.77], [6.56, 3.21, 4.96], [8.6, 2.11, 1.26], [10.01, 0.67, 9.61], [1.14, 2.89, 0.79], [6.23, 9.81, 1.95], [4.16, 4.92, 4.98], [3.74, 3.93, 7.69], [0.49, 0.62, 1.41], [8.32, 7.95, 3.64], [6.38, 5.95, 6.16], [7.82, 6.38, 9.33], [2.06, 2.92, 5.58], [0.88, 8.95, 0.21], [4.29, 1.98, 5.74], [10.13, 3.78, 3.0], [2.38, 4.96, 2.39], [2.62, 7.53, 9.92], [8.89, 8.49, 10.2], [8.74, 10.03, 1.7], [6.47, 0.48, 4.9], [8.98, 7.13, 6.62], [8.12, 5.28, 4.45], [0.38, 8.95, 3.38], [1.5, 1.73, 3.32], [4.17, 7.08, 1.89], [1.89, 9.33, 7.94], [0.84, 2.86, 8.4], [0.34, 0.9, 6.39], [6.86, 7.17, 1.31], [6.21, 1.7, 2.19], [3.83, 1.19, 3.32]], "Ti": [[5.02, 3.19, 9.14], [2.45, 1.26, 1.75], [2.63, 9.58, 10.41], [7.86, 7.01, 5.16], [10.2, 1.96, 2.41], [0.58, 3.12, 6.67], [5.45, 0.32, 3.37], [0.12, 5.25, 1.87], [6.13, 1.96, 6.15], [0.86, 7.12, 10.2], [7.37, 9.8, 6.52], [6.12, 4.93, 4.57], [8.34, 6.76, 0.5], [5.59, 10.41, 9.06], [3.76, 5.83, 3.17], [8.46, 1.15, 8.67], [3.14, 8.01, 8.06], [8.49, 7.88, 8.48], [5.65, 7.94, 2.46], [9.23, 9.51, 3.47]]}}, "density": {"method": "The volume that VASP's r²SCAN+rVV10 gave after the learned potential's quench.", "known_error": "It was 4% from the measured density (root mean square) in 45 oxide glasses and dense films.", "g_per_cm3": 3.45}, "thermal_conductivity": {"method": "Calculated by the harmonic theory of Allen and Feldman, in r²SCAN+rVV10 without spin, by our plane-wave PAW DFT code. That relaxed the cell's atoms again at its volume, to 0.003 eV/Å, and found its force constants by perturbation theory, at 500 eV and Γ. They were interpolated to 4×4×4 wavevectors, with the long-ranged forces of the Born charges. A mode's diffusivity sums its couplings to the others by the heat flux, and we gave that sum's delta function a Gaussian's standard deviation of 1.4 meV, which is four spacings of the lower half of the modes. The modes have Bose–Einstein statistics, and the structure is frozen at every temperature. Anharmonicity, the long free paths of sound waves, any electrons' heat and a film's interfaces are left out.", "known_error": "It usually reads low, and it failed its check on films. For about 55 bulk oxide glasses at room temperature, it gave a median 0.8 of the measured value, and 0.65 to 1.1 for eight in ten. About a quarter of those were measured as diffusivities, which we multiplied by our own heat capacities. For 19 oxide and nitride films the median was 0.8 too, but that range was 0.5 to 1.6, and it predicted the changes between one laboratory's films no better than assuming none. In–Zn and In–Ga–Zn oxides read 0.45 to 0.75, and no oxide of Hf or Zr could be checked. Other temperatures are nearly unchecked, and the cold values can be much lower still, as Si₃N₄'s was at 100 K.", "at_300_k_w_per_m_k": 1.18, "along_x_y_and_z_at_300_k_w_per_m_k": [1.13, 1.23, 1.19], "by_temperature_w_per_m_k": {"100 K": 0.488, "150 K": 0.74, "200 K": 0.932, "250 K": 1.08, "300 K": 1.18, "400 K": 1.32, "500 K": 1.4, "600 K": 1.45}}, "dielectric_response": {"method": "Perturbation theory in r²SCAN+rVV10 by our DFT code, on a shifted 2×2×2 mesh, with the ions' part from the harmonic modes at Γ. One soft mode can dominate that part in a cell.", "known_error": "These weren't themselves checked against measurements. In 356 oxide cells both constants were a median 2% above those of a method in VASP, whose static constant erred by about 25% against measured oxides. That one was 1.6 to 1.8 times too high for five of nine films with much La or Zr, and only 0.4 to 0.6 of the four highest measured constants, those of Nb₂O₅, SrTa₂O₆, LaLuO₃ and a bismuth borate.", "electronic_dielectric_constant": 4.08, "static_dielectric_constant": 15.9, "mean_born_charges_e": {"Al": 3.07, "O": -2.22, "Ti": 4.63}}, "run_times": ["r²SCAN+rVV10 relaxation, perturbation theory with a field and Allen–Feldman sums in our DFT code (100 atoms): 429 s on 16 vCPUs (AMD EPYC)."]}